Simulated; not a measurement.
{"formula": "Cu2BeSnSe4", "space_group": "I-4", "property": "electric field gradients and quadrupole couplings", "method": {"name": "r²SCAN", "program": "dft", "known_error": "In our tests on 74 crystals, 83 quadrupole couplings of various elements lay typically 10% from the measured ones, and within 25% four times in five, though small ones can be far off."}, "notes": ["The gradients are for atoms at rest. Vzz is the tensor's principal value of largest size. A coupling is the size of eQVzz/h, for the isotope's tabulated quadrupole moment Q (Stone, IAEA, INDC(NDS)-0833, 2021). A site's number counts its element's sites in the structure's order.", "Spin–orbit coupling is left out, which can move the gradients at and beside Sn. In our tests it moved some heavy elements' by next to nothing, and Bi's in Bi₂Se₃ by over half.", "The remaining notes are on the crystal's structure and ground state.", "r²SCAN puts Cu's and Ag's filled d levels too high, so such a compound's gap is typically 0.6 to 1.1 eV too narrow, and can close."], "structure": {"cell": {"a": 5.593, "c": 11.016}, "sites": [["Cu", "2a", 0, 0, 0], ["Cu", "2c", 0, 0.5, 0.25], ["Be", "2b", 0, 0, 0.5], ["Sn", "2d", 0, 0.5, 0.75], ["Se", "8g", 0.224, 0.2507, 0.3871]], "relaxed_in": "r²SCAN", "starting_structure": "a calculated one, made by putting other elements into a structure from the Materials Project or the Crystallography Open Database and relaxing it with the learned potential PET-OMat"}, "values": {"sites": {"Cu1": {"Vzz_1e21_V_per_m2": 0.7, "asymmetry": 0.0, "Vzz_axis": "along c", "isotope": "63Cu", "quadrupole_coupling_size_MHz": 3.74, "highest_NQR_line_MHz": 1.87}, "Cu2": {"Vzz_1e21_V_per_m2": 0.59, "asymmetry": 0.0, "Vzz_axis": "along c", "isotope": "63Cu", "quadrupole_coupling_size_MHz": 3.15, "highest_NQR_line_MHz": 1.58}, "Be": {"Vzz_1e21_V_per_m2": 0.017, "asymmetry": 0.0, "isotope": "9Be", "quadrupole_coupling_size_MHz": 0.022, "highest_NQR_line_MHz": 0.011}, "Sn": {"Vzz_1e21_V_per_m2": -1.89, "asymmetry": 0.0}, "Se": {"Vzz_1e21_V_per_m2": 25.3, "asymmetry": 0.23}}}, "ground_state": {"method": "r²SCAN", "program": "dft", "energy_above_hull_meV_per_atom": 18, "magnetic_order": "none"}, "notes_on_the_results": {"notes": ["By Löwdin's projections, Cu1's d orbitals hold 9.83 electrons, and dxy + dx²−y² − (dxz + dyz)/2 − dz² is −0.03, with z along the axis of Vzz; Cu2's d orbitals hold 9.82 electrons, and dxy + dx²−y² − (dxz + dyz)/2 − dz² is +0.03, with z along the axis of Vzz. These counts move charge from anions to cations, so they compare only between sites with like neighbours, and to about 0.03 electron. A positive imbalance makes Vzz more positive, but uneven p orbitals, which aren't counted, often outweigh it."]}, "run_times": {"this_property": ["r²SCAN single point with electric field gradients (8 atoms, 245 k-points): 15 s on 4 vCPUs (AMD EPYC).", "r²SCAN single point (8 atoms, 245 k-points): 21 s on 4 vCPUs (AMD EPYC).", "Together these used 2.4 vCPU-minutes."]}}